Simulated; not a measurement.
{"formula": "Sc2CoCu", "space_group": "P4/mmm", "property": "altermagnetism and spin splitting", "method": {"name": "r²SCAN", "program": "dft", "known_error": "Its classing of a given order agreed with a second analysis for all 137 antiferromagnets in our tests, so it is as sure as the calculated order and structure."}, "notes": ["The remaining notes are on the crystal's structure and ground state.", "r²SCAN can give a metal moments that are too large, or that the real one lacks, and can choose the wrong order."], "caution": "The crystal's structure or ground state is in some doubt; see the notes after the results.", "structure": {"cell": {"a": 3.178, "c": 6.455}, "sites": [["Sc", "2g", 0, 0, 0.2381], ["Co", "1c", 0.5, 0.5, 0], ["Cu", "1d", 0.5, 0.5, 0.5]], "relaxed_in": "r²SCAN", "starting_structure": "a calculated one from the Alexandria database"}, "values": {"is_altermagnet": false, "largest_spin_moment_within_a_sphere_μB": 1.32}, "ground_state": {"method": "r²SCAN", "program": "dft", "energy_above_hull_meV_per_atom": 0, "magnetic_order": "antiferromagnetic"}, "notes_on_the_results": {"notes": ["In the calculated order, spins are parallel out to 6.36 Å, and opposed in all of the Co–Co pairs at 6.45 Å and in none at 7.11 Å. The real crystal's pattern can be another.", "It isn't an altermagnet, since a translation takes one spin's atoms to the other's, which makes the two spins' bands the same at every k-point. None of the orders that were searched is one.", "The remaining notes are on the crystal's structure and ground state.", "Learned potentials relaxed some other structures of this formula and put them higher, and DFT didn't calculate them, so one may still be lower."]}}